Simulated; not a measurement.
{"formula": "Mg2Sn", "space_group": "Fm-3m", "property": "relaxed structure and ground state", "method": {"name": "vdW-DF-cx", "program": "VASP 6.6.1", "in_general": "The crystal is relaxed with density functional theory in VASP, a plane-wave PAW code, using vdW-DF-cx, a nonlocal van der Waals functional, with spin. DFT starts from a learned potential's guess (PET-MAD or PET-OMat) where that lies near the starting structure, and from the starting structure too where the guess goes far. A few collinear magnetic orders are tried wherever a moment survives, and the relaxation keeps the starting symmetry unless such an order lowers it. All this is at 0 K, for perfectly ordered crystals, without zero-point energy, spin–orbit coupling or a Hubbard U. VASP gives the energies, forces and stresses, and our own optimiser moves the atoms and the cell, with the stress corrected for the finite cutoff."}, "values": {"volume_Å3_per_atom": 25.84, "density_g_per_cm3": 3.58, "formation_energy_eV_per_atom": -0.214, "band_gap_eV": 0.0, "magnetic_order": "none"}, "structure": {"cell": {"a": 6.768}, "sites": [["Mg", "8c", 0.25, 0.25, 0.25], ["Sn", "4a", 0, 0, 0]], "relaxed_in": "vdW-DF-cx", "starting_structure": "a measured one from the Crystallography Open Database", "before_relaxation": {"space_group": "Fm-3m", "cell": {"a": 6.759}, "sites": [["Mg", "8c", 0.25, 0.25, 0.25], ["Sn", "4a", 0, 0, 0]]}}, "measured": ["Measured at an unlisted temperature: a = 6.759 Å (Brauer and Tiesler, Zeitschrift für anorganische und allgemeine Chemie 262, 319, 1950; COD 1537878). The relaxed volume is 0.4% larger."], "notes_on_the_results": {"notes": ["Relaxed Mg₂Sn: space group Fm-3m, 3 atoms in the primitive cell, 25.84 Å³ per atom, 3.58 g/cm³", "Neighbours: Mg has 4 Sn at 2.93 Å and 6 Mg at 3.38 Å. Sn has 8 Mg at 2.93 Å [cube].", "Formation energy: −0.214 eV per atom, from hcp Mg (space group P6_3/mmc) and white Sn (space group I4_1/amd; vdW-DF-cx puts this form 56 meV per atom lower than grey Sn).", "Magnetism: no moments survive from a start with parallel spins.", "Band gap (vdW-DF-cx): none, as the valence and conduction bands overlap, by at least 0.03 eV. The density of states at the Fermi level, averaged over about 0.1 eV, is 0.04 per eV per atom."]}, "run_times": {"this_calculation": ["VASP, vdW-DF-cx single point (3 atoms, 4×4×4 k-mesh, spin-polarised, light settings): 20 s on 16 vCPUs (AMD EPYC).", "The learned potential PET-OMat, finite-difference Hessian to precondition DFT's relaxation, 2 runs (3 atoms): 8 to 9 s each on 4 vCPUs (AMD EPYC).", "VASP, vdW-DF-cx relaxation, 2 runs (3 atoms, 3 steps): 38 s (7×7×7 k-mesh) and 68 s (11×11×11 k-mesh) on 16 vCPUs.", "VASP, vdW-DF-cx single point with band energies (3 atoms, 8×8×8 k-mesh, bands at 259 k-points): 58 s on 16 vCPUs (Intel Xeon).", "Together these used 50 vCPU-minutes."]}}